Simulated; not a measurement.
{"material": "amorphous Zr₁O₁.₄₅N₀.₃₆ on GaN", "family": "amorphous insulators on GaN and silicon carbide", "design": {"channel": "GaN", "host": "Zr", "guest": "Zr", "share": 0.4, "nitrogen": 0.2}, "what": "one periodic stack of amorphous Zr₁O₁.₄₅N₀.₃₆ and GaN(0001), with two interfaces", "formula": "Ga120Zr38H18N136O61", "method": "Quenched from the melt with the learned potential PET-MAD, and partly relaxed in r²SCAN with the channel's inner planes held. The barriers use this stack's line-up, HSE06 edges for the channel, and dielectric-dependent PBE0 edges for the vibrating glass. The channel is two mirrored halves, whose backs are capped with hydrogen and face each other across a gap.", "check_against_measurements": {"summary": "Barriers for holes were compared with 18 photoemission values from three groups, mostly of simple oxides on GaN. A change of insulator within one group's values was 0.63 eV off, against 1.03 eV for predicting no change, but among the metal oxides alone it was hardly better than predicting no change. Barriers for electrons failed the same check (1.6 eV off, no better than no change), and oxynitrides, the interface's own dipole and the other properties are unchecked.", "properties": {"barrier for holes": {"bar": "missed, with an error in a change of 0.63 eV, where 0.5 was allowed and predicting no change gives 1.03", "least_change_taken_as_resolved": "0.65 eV"}}, "failed": {"barrier for electrons": "an error in a change of 1.63 eV, against a bar of 0.50 and 1.60 for predicting no change"}}, "known_limit": "Against 12 measured cases on GaN and SiC, ten of this method's conduction edges were within about 0.8 eV, as often high as low. MgO's was about 3 eV too low, and that of an oxide of Al and Ti 1.5 eV too high. So a change in the barrier for electrons between insulators was no better than predicting none.", "caveats": ["By our own rule, a cell is partly crystallised if its cations' strongest Bragg peak is over half a perfect crystal's. Glassy ones have 0.15 to 0.4 of it, and some lie between.", "The hybrid's gaps of these glasses can miss those of real films by about 2 eV either way. Silica's is 9.9 eV against a measured 8.9 (Afanas'ev and Stesmans, 2000), and MgO's barriers on GaN are 2.3 eV for holes and 0.1 for electrons, against a measured 1.2 and 2.8 (Supardan and colleagues, 2019)."], "against_photoemission": "This very pair wasn't compared. In the check's ZrO₂ on GaN, the insulator's conduction edge over the channel's valence edge is 0.32 eV below one group's measured value, and the barrier for holes is 0.75 eV above one group's measured value. Nitrogen moves the valence edge, and this design may miss by another amount.", "quench_ps": 13.8, "partly_crystallised": false, "strongest_bragg_peak_of_the_cations": 0.281, "barriers_ev": {"electrons": 0.674, "holes": 0.311}, "r2scan_gap_at_one_k_point_ev": 2.392, "largest_force_left_ev_angstrom": 0.079, "structure_from_learned_potential": {"lattice_angstrom": [[9.567, 5.524, 0.0], [-9.567, 5.524, 0.0], [0.0, 0.0, 44.788]], "sites_fractional": [["Ga", 0.9999, 0.4968, 0.6255], ["Ga", 0.1681, 0.8291, 0.6251], ["Ga", 0.0002, 0.9927, 0.6257], ["Ga", 0.1676, 0.329, 0.6271], ["Ga", 0.3329, 0.6661, 0.6285], ["Ga", 0.3331, 0.1645, 0.628], ["Ga", 0.5028, 0.4973, 0.6288], ["Ga", 0.6657, 0.8289, 0.6258], ["Ga", 0.5047, 0.998, 0.6232], ["Ga", 0.6683, 0.3279, 0.6235], ["Ga", 0.8348, 0.662, 0.6271], ["Ga", 0.8367, 0.1583, 0.626], ["N", 0.1682, 0.663, 0.6116], ["N", 0.3351, 0.9996, 0.6124], ["N", 0.1659, 0.1625, 0.6126], ["N", 0.3363, 0.4986, 0.6139], ["N", 0.4992, 0.8276, 0.6116], ["N", 0.5004, 0.3312, 0.6128], ["N", 0.6676, 0.6618, 0.6131], ["N", 0.8332, 0.9927, 0.6113], ["N", 0.6726, 0.1639, 0.6108], ["N", 0.8339, 0.4968, 0.6115], ["N", 0.0005, 0.8264, 0.6117], ["N", 0.0008, 0.3283, 0.6126], ["Ga", 0.1674, 0.6663, 0.5684], ["Ga", 0.3332, 0.0005, 0.5685], ["Ga", 0.1666, 0.1664, 0.5688], ["Ga", 0.3341, 0.5002, 0.5695], ["Ga", 0.4996, 0.8316, 0.5682], ["Ga", 0.4994, 0.3334, 0.5688], ["Ga", 0.6667, 0.6654, 0.569], ["Ga", 0.8332, 0.999, 0.5682], ["Ga", 0.6681, 0.1665, 0.5676], ["Ga", 0.834, 0.5004, 0.5681], ["Ga", 0.9997, 0.8322, 0.5683], ["Ga", 0.0002, 0.3325, 0.5687], ["N", 0.0, 0.5, 0.5542], ["N", 0.1667, 0.8333, 0.5542], ["N", 0.0, 0.0, 0.5542], ["N", 0.1667, 0.3333, 0.5542], ["N", 0.3333, 0.6667, 0.5542], ["N", 0.3333, 0.1667, 0.5542], ["N", 0.5, 0.5, 0.5542], ["N", 0.6667, 0.8333, 0.5542], ["N", 0.5, 0.0, 0.5542], ["N", 0.6667, 0.3333, 0.5542], ["N", 0.8333, 0.6667, 0.5542], ["N", 0.8333, 0.1667, 0.5542], ["Ga", 0.0, 0.5, 0.5105], ["Ga", 0.1667, 0.8333, 0.5105], ["Ga", 0.0, 0.0, 0.5105], ["Ga", 0.1667, 0.3333, 0.5105], ["Ga", 0.3333, 0.6667, 0.5105], ["Ga", 0.3333, 0.1667, 0.5105], ["Ga", 0.5, 0.5, 0.5105], ["Ga", 0.6667, 0.8333, 0.5105], ["Ga", 0.5, 0.0, 0.5105], ["Ga", 0.6667, 0.3333, 0.5105], ["Ga", 0.8333, 0.6667, 0.5105], ["Ga", 0.8333, 0.1667, 0.5105], ["N", 0.1667, 0.6667, 0.4962], ["N", 0.3333, 1.0, 0.4962], ["N", 0.1667, 0.1667, 0.4962], ["N", 0.3333, 0.5, 0.4962], ["N", 0.5, 0.8333, 0.4962], ["N", 0.5, 0.3333, 0.4962], ["N", 0.6667, 0.6667, 0.4962], ["N", 0.8333, 1.0, 0.4962], ["N", 0.6667, 0.1667, 0.4962], ["N", 0.8333, 0.5, 0.4962], ["N", 0.0, 0.8333, 0.4962], ["N", 1.0, 0.3333, 0.4962], ["Ga", 0.1667, 0.6667, 0.4525], ["Ga", 0.3333, 1.0, 0.4525], ["Ga", 0.1667, 0.1667, 0.4525], ["Ga", 0.3333, 0.5, 0.4525], ["Ga", 0.5, 0.8333, 0.4525], ["Ga", 0.5, 0.3333, 0.4525], ["Ga", 0.6667, 0.6667, 0.4525], ["Ga", 0.8333, 1.0, 0.4525], ["Ga", 0.6667, 0.1667, 0.4525], ["Ga", 0.8333, 0.5, 0.4525], ["Ga", 0.0, 0.8333, 0.4525], ["Ga", 1.0, 0.3333, 0.4525], ["N", 0.0, 0.5, 0.4382], ["N", 0.1667, 0.8333, 0.4382], ["N", 0.0, 0.0, 0.4382], ["N", 0.1667, 0.3333, 0.4382], ["N", 0.3333, 0.6667, 0.4382], ["N", 0.3333, 0.1667, 0.4382], ["N", 0.5, 0.5, 0.4382], ["N", 0.6667, 0.8333, 0.4382], ["N", 0.5, 0.0, 0.4382], ["N", 0.6667, 0.3333, 0.4382], ["N", 0.8333, 0.6667, 0.4382], ["N", 0.8333, 0.1667, 0.4382], ["Ga", 0.0, 0.5, 0.3945], ["Ga", 0.1667, 0.8333, 0.3945], ["Ga", 0.0, 0.0, 0.3945], ["Ga", 0.1667, 0.3333, 0.3945], ["Ga", 0.3333, 0.6667, 0.3945], ["Ga", 0.3333, 0.1667, 0.3945], ["Ga", 0.5, 0.5, 0.3945], ["Ga", 0.6667, 0.8333, 0.3945], ["Ga", 0.5, 0.0, 0.3945], ["Ga", 0.6667, 0.3333, 0.3945], ["Ga", 0.8333, 0.6667, 0.3945], ["Ga", 0.8333, 0.1667, 0.3945], ["N", 0.1667, 0.6667, 0.3802], ["N", 0.3333, 1.0, 0.3802], ["N", 0.1667, 0.1667, 0.3802], ["N", 0.3333, 0.5, 0.3802], ["N", 0.5, 0.8333, 0.3802], ["N", 0.5, 0.3333, 0.3802], ["N", 0.6667, 0.6667, 0.3802], ["N", 0.8333, 1.0, 0.3802], ["N", 0.6667, 0.1667, 0.3802], ["N", 0.8333, 0.5, 0.3802], ["N", 0.0, 0.8333, 0.3802], ["N", 1.0, 0.3333, 0.3802], ["H", 0.3333, 1.0, 0.3574], ["H", 0.1667, 0.1667, 0.3574], ["H", 0.3333, 0.5, 0.3574], ["H", 0.5, 0.8333, 0.3574], ["H", 0.6667, 0.6667, 0.3574], ["H", 0.6667, 0.1667, 0.3574], ["H", 0.8333, 0.5, 0.3574], ["H", 0.0, 0.8333, 0.3574], ["H", 1.0, 0.3333, 0.3574], ["Ga", 0.9919, 0.4985, 0.0007], ["Ga", 0.1663, 0.8352, 0.9978], ["Ga", 0.9973, 0.0036, 0.9997], ["Ga", 0.1656, 0.3405, 0.9985], ["Ga", 0.3323, 0.6705, 0.0015], ["Ga", 0.3248, 0.1661, 0.0037], ["Ga", 0.4993, 0.5017, 0.0014], ["Ga", 0.6687, 0.8376, 0.0003], ["Ga", 0.498, 0.0066, 0.0009], ["Ga", 0.6608, 0.3333, 0.0008], ["Ga", 0.8316, 0.671, 0.9996], ["Ga", 0.8293, 0.1683, 0.998], ["N", 0.161, 0.6671, 0.0138], ["N", 0.3279, 0.9987, 0.0149], ["N", 0.1602, 0.1718, 0.0147], ["N", 0.3327, 0.5037, 0.0144], ["N", 0.5004, 0.8385, 0.0135], ["N", 0.4955, 0.3327, 0.0151], ["N", 0.6669, 0.6707, 0.015], ["N", 0.8329, 0.005, 0.0141], ["N", 0.6651, 0.1693, 0.0147], ["N", 0.8276, 0.5021, 0.0137], ["N", 0.001, 0.837, 0.0132], ["N", 0.9963, 0.3339, 0.0138], ["Ga", 0.1656, 0.667, 0.0578], ["Ga", 0.3322, 0.9988, 0.0583], ["Ga", 0.1649, 0.1674, 0.0582], ["Ga", 0.3329, 0.4998, 0.058], ["Ga", 0.5007, 0.8342, 0.0578], ["Ga", 0.5001, 0.3336, 0.0586], ["Ga", 0.6673, 0.6676, 0.0582], ["Ga", 0.8337, 0.0011, 0.0577], ["Ga", 0.6672, 0.167, 0.058], ["Ga", 0.8326, 0.5005, 0.0579], ["Ga", 0.0007, 0.8341, 0.0573], ["Ga", 0.9995, 0.3327, 0.0575], ["N", 0.0, 0.5, 0.0723], ["N", 0.1667, 0.8333, 0.0723], ["N", 0.0, 0.0, 0.0723], ["N", 0.1667, 0.3333, 0.0723], ["N", 0.3333, 0.6667, 0.0723], ["N", 0.3333, 0.1667, 0.0723], ["N", 0.5, 0.5, 0.0723], ["N", 0.6667, 0.8333, 0.0723], ["N", 0.5, 0.0, 0.0723], ["N", 0.6667, 0.3333, 0.0723], ["N", 0.8333, 0.6667, 0.0723], ["N", 0.8333, 0.1667, 0.0723], ["Ga", 0.0, 0.5, 0.116], ["Ga", 0.1667, 0.8333, 0.116], ["Ga", 0.0, 0.0, 0.116], ["Ga", 0.1667, 0.3333, 0.116], ["Ga", 0.3333, 0.6667, 0.116], ["Ga", 0.3333, 0.1667, 0.116], ["Ga", 0.5, 0.5, 0.116], ["Ga", 0.6667, 0.8333, 0.116], ["Ga", 0.5, 0.0, 0.116], ["Ga", 0.6667, 0.3333, 0.116], ["Ga", 0.8333, 0.6667, 0.116], ["Ga", 0.8333, 0.1667, 0.116], ["N", 0.1667, 0.6667, 0.1303], ["N", 0.3333, 1.0, 0.1303], ["N", 0.1667, 0.1667, 0.1303], ["N", 0.3333, 0.5, 0.1303], ["N", 0.5, 0.8333, 0.1303], ["N", 0.5, 0.3333, 0.1303], ["N", 0.6667, 0.6667, 0.1303], ["N", 0.8333, 1.0, 0.1303], ["N", 0.6667, 0.1667, 0.1303], ["N", 0.8333, 0.5, 0.1303], ["N", 0.0, 0.8333, 0.1303], ["N", 1.0, 0.3333, 0.1303], ["Ga", 0.1667, 0.6667, 0.174], ["Ga", 0.3333, 1.0, 0.174], ["Ga", 0.1667, 0.1667, 0.174], ["Ga", 0.3333, 0.5, 0.174], ["Ga", 0.5, 0.8333, 0.174], ["Ga", 0.5, 0.3333, 0.174], ["Ga", 0.6667, 0.6667, 0.174], ["Ga", 0.8333, 1.0, 0.174], ["Ga", 0.6667, 0.1667, 0.174], ["Ga", 0.8333, 0.5, 0.174], ["Ga", 0.0, 0.8333, 0.174], ["Ga", 1.0, 0.3333, 0.174], ["N", 0.0, 0.5, 0.1883], ["N", 0.1667, 0.8333, 0.1883], ["N", 0.0, 0.0, 0.1883], ["N", 0.1667, 0.3333, 0.1883], ["N", 0.3333, 0.6667, 0.1883], ["N", 0.3333, 0.1667, 0.1883], ["N", 0.5, 0.5, 0.1883], ["N", 0.6667, 0.8333, 0.1883], ["N", 0.5, 0.0, 0.1883], ["N", 0.6667, 0.3333, 0.1883], ["N", 0.8333, 0.6667, 0.1883], ["N", 0.8333, 0.1667, 0.1883], ["Ga", 0.0, 0.5, 0.232], ["Ga", 0.1667, 0.8333, 0.232], ["Ga", 0.0, 0.0, 0.232], ["Ga", 0.1667, 0.3333, 0.232], ["Ga", 0.3333, 0.6667, 0.232], ["Ga", 0.3333, 0.1667, 0.232], ["Ga", 0.5, 0.5, 0.232], ["Ga", 0.6667, 0.8333, 0.232], ["Ga", 0.5, 0.0, 0.232], ["Ga", 0.6667, 0.3333, 0.232], ["Ga", 0.8333, 0.6667, 0.232], ["Ga", 0.8333, 0.1667, 0.232], ["N", 0.1667, 0.6667, 0.2462], ["N", 0.3333, 1.0, 0.2462], ["N", 0.1667, 0.1667, 0.2462], ["N", 0.3333, 0.5, 0.2462], ["N", 0.5, 0.8333, 0.2462], ["N", 0.5, 0.3333, 0.2462], ["N", 0.6667, 0.6667, 0.2462], ["N", 0.8333, 1.0, 0.2462], ["N", 0.6667, 0.1667, 0.2462], ["N", 0.8333, 0.5, 0.2462], ["N", 0.0, 0.8333, 0.2462], ["N", 1.0, 0.3333, 0.2462], ["H", 0.3333, 1.0, 0.269], ["H", 0.1667, 0.1667, 0.269], ["H", 0.3333, 0.5, 0.269], ["H", 0.5, 0.8333, 0.269], ["H", 0.6667, 0.6667, 0.269], ["H", 0.6667, 0.1667, 0.269], ["H", 0.8333, 0.5, 0.269], ["H", 0.0, 0.8333, 0.269], ["H", 1.0, 0.3333, 0.269], ["Zr", 0.458, 0.1847, 0.9353], ["Zr", 0.8008, 0.3141, 0.9317], ["O", 0.8351, 0.6387, 0.6687], ["O", 0.3276, 0.1856, 0.6684], ["Zr", 0.5655, 0.1276, 0.8682], ["O", 0.9345, 0.6392, 0.8412], ["O", 0.9398, 0.8866, 0.8413], ["O", 0.0994, 0.2438, 0.7892], ["Zr", 0.1629, 0.1925, 0.9346], ["Zr", 0.3987, 0.2404, 0.8091], ["Zr", 0.6561, 0.6614, 0.9352], ["O", 0.2328, 0.8403, 0.79], ["Zr", 0.9603, 0.2073, 0.7553], ["Zr", 0.0883, 0.6239, 0.8736], ["Zr", 0.5467, 0.206, 0.7485], ["N", 0.6691, 0.737, 0.7819], ["N", 0.7329, 0.3266, 0.7225], ["N", 0.3719, 0.6399, 0.836], ["Zr", 0.8324, 0.9392, 0.6934], ["O", 0.749, 0.2948, 0.8419], ["O", 0.2076, 0.7995, 0.8476], ["O", 0.7188, 0.5654, 0.902], ["O", 0.3131, 0.6843, 0.9602], ["O", 0.4955, 0.5762, 0.9005], ["Zr", 0.9075, 0.4623, 0.7462], ["O", 0.9843, 0.1596, 0.9083], ["O", 0.7497, 0.1515, 0.8964], ["O", 0.4974, 0.9113, 0.8626], ["O", 0.1745, 0.8288, 0.6669], ["N", 0.8036, 0.161, 0.9558], ["O", 0.9735, 0.48, 0.9584], ["O", 0.504, 0.0748, 0.714], ["Zr", 0.206, 0.451, 0.8149], ["O", 0.1886, 0.5545, 0.7806], ["O", 0.1258, 0.011, 0.9047], ["N", 0.8796, 0.3172, 0.7791], ["O", 0.8261, 0.1228, 0.6675], ["N", 0.3506, 0.2725, 0.9074], ["N", 0.4488, 0.2332, 0.8537], ["Zr", 0.8242, 0.7361, 0.7569], ["O", 0.1564, 0.172, 0.7279], ["Zr", 0.6247, 0.8844, 0.7566], ["Zr", 0.2689, 0.7387, 0.7559], ["Zr", 0.811, 0.7162, 0.8684], ["N", 0.9579, 0.8767, 0.7226], ["N", 0.1204, 0.2302, 0.8529], ["O", 0.0666, 0.4544, 0.8461], ["Zr", 0.5532, 0.6304, 0.818], ["O", 0.5532, 0.8649, 0.9161], ["O", 0.9842, 0.4272, 0.9025], ["O", 0.6765, 0.3154, 0.6653], ["Zr", 0.534, 0.4112, 0.8835], ["O", 0.4523, 0.8013, 0.7849], ["O", 0.8684, 0.5877, 0.7801], ["Zr", 0.3865, 0.8487, 0.8231], ["O", 0.5253, 0.008, 0.6642], ["O", 0.6814, 0.7734, 0.7238], ["O", 0.3018, 0.1611, 0.9624], ["O", 0.9974, 0.7193, 0.896], ["Zr", 0.0013, 0.0801, 0.8199], ["Zr", 0.153, 0.5175, 0.9373], ["Zr", 0.7713, 0.4668, 0.8185], ["Zr", 0.0092, 0.8404, 0.9316], ["O", 0.1678, 0.8353, 0.9548], ["N", 0.177, 0.3647, 0.9555], ["O", 0.6086, 0.0702, 0.767], ["O", 0.848, 0.1186, 0.8386], ["O", 0.1766, 0.3427, 0.6691], ["N", 0.219, 0.8816, 0.7263], ["O", 0.0073, 0.356, 0.7246], ["Zr", 0.7815, 0.0095, 0.9263], ["O", 0.605, 0.319, 0.7906], ["O", 0.978, 0.9558, 0.6657], ["O", 0.6209, 0.2923, 0.9022], ["N", 0.6513, 0.5298, 0.8407], ["N", 0.3335, 0.6823, 0.6714], ["O", 0.4994, 0.3477, 0.7208], ["Zr", 0.3739, 0.8546, 0.9305], ["O", 0.3272, 0.4933, 0.7145], ["O", 0.0916, 0.6168, 0.7241], ["O", 0.4696, 0.0196, 0.9599], ["O", 0.647, 0.3155, 0.9588], ["Zr", 0.0843, 0.8437, 0.8189], ["N", 0.2588, 0.673, 0.9011], ["Zr", 0.3599, 0.8839, 0.6925], ["O", 0.8226, 0.0396, 0.7839], ["Zr", 0.2333, 0.1343, 0.8699], ["O", 0.6493, 0.7584, 0.8549], ["O", 0.5182, 0.5005, 0.6722], ["O", 0.3508, 0.1404, 0.7673], ["Zr", 0.1473, 0.4895, 0.692], ["O", 0.0021, 0.8937, 0.7808], ["Zr", 0.6768, 0.4583, 0.6944], ["Zr", 0.7326, 0.1558, 0.8046], ["O", 0.6589, 0.8159, 0.6677], ["O", 0.5211, 0.0644, 0.822], ["Zr", 0.9597, 0.2593, 0.8715], ["O", 0.8305, 0.5966, 0.7243], ["N", 0.4402, 0.7986, 0.726], ["O", 0.4083, 0.0297, 0.9036], ["O", 0.8418, 0.6932, 0.9578], ["Zr", 0.6917, 0.1635, 0.6911], ["Zr", 0.4652, 0.7194, 0.8787], ["Zr", 0.1539, 0.0011, 0.7473], ["O", 0.0099, 0.4974, 0.6662], ["Zr", 0.4866, 0.671, 0.6967], ["O", 0.5303, 0.5139, 0.9614], ["Zr", 0.3109, 0.3027, 0.6989], ["Zr", 0.0151, 0.7548, 0.6982], ["N", 0.2006, 0.0601, 0.8238], ["O", 0.8221, 0.8394, 0.9077], ["O", 0.7887, 0.0583, 0.7245], ["O", 0.3832, 0.4191, 0.8079], ["O", 0.693, 0.8425, 0.9591], ["O", 0.0057, 0.0097, 0.9573]]}, "structure_after_r2scan": {"lattice_angstrom": [[9.567, 5.524, 0.0], [-9.567, 5.524, 0.0], [0.0, 0.0, 44.788]], "sites_fractional": [["Ga", 0.0009, 0.4982, 0.6258], ["Ga", 0.1703, 0.8313, 0.6244], ["Ga", 0.0011, 0.9925, 0.6261], ["Ga", 0.1693, 0.3321, 0.6274], ["Ga", 0.334, 0.6694, 0.6289], ["Ga", 0.3347, 0.1666, 0.628], ["Ga", 0.5042, 0.5001, 0.6289], ["Ga", 0.6663, 0.8306, 0.6255], ["Ga", 0.505, 0.0001, 0.6241], ["Ga", 0.6689, 0.3306, 0.6237], ["Ga", 0.8349, 0.6634, 0.6261], ["Ga", 0.8376, 0.1609, 0.6259], ["N", 0.1687, 0.6642, 0.6115], ["N", 0.337, 0.0024, 0.6121], ["N", 0.1659, 0.1635, 0.613], ["N", 0.3377, 0.5014, 0.6139], ["N", 0.5005, 0.8309, 0.6116], ["N", 0.5015, 0.3337, 0.6127], ["N", 0.6681, 0.6641, 0.6125], ["N", 0.8354, 0.9946, 0.6117], ["N", 0.673, 0.1659, 0.6111], ["N", 0.8351, 0.4981, 0.6113], ["N", 0.0017, 0.8283, 0.6113], ["N", 0.0021, 0.3299, 0.6125], ["Ga", 0.1675, 0.6662, 0.5684], ["Ga", 0.3338, 0.0011, 0.5685], ["Ga", 0.1665, 0.1665, 0.5691], ["Ga", 0.3344, 0.5008, 0.5697], ["Ga", 0.4994, 0.8321, 0.5684], ["Ga", 0.4995, 0.3338, 0.5689], ["Ga", 0.6664, 0.6657, 0.5688], ["Ga", 0.8336, 0.9993, 0.5683], ["Ga", 0.6679, 0.1666, 0.5679], ["Ga", 0.8342, 0.5004, 0.5681], ["Ga", 0.9999, 0.8325, 0.5682], ["Ga", 0.0006, 0.3328, 0.5688], ["N", 0.0, 0.5, 0.5542], ["N", 0.1667, 0.8333, 0.5542], ["N", 0.0, 0.0, 0.5542], ["N", 0.1667, 0.3333, 0.5542], ["N", 0.3333, 0.6667, 0.5542], ["N", 0.3333, 0.1667, 0.5542], ["N", 0.5, 0.5, 0.5542], ["N", 0.6667, 0.8333, 0.5542], ["N", 0.5, 0.0, 0.5542], ["N", 0.6667, 0.3333, 0.5542], ["N", 0.8333, 0.6667, 0.5542], ["N", 0.8333, 0.1667, 0.5542], ["Ga", 0.0, 0.5, 0.5105], ["Ga", 0.1667, 0.8333, 0.5105], ["Ga", 0.0, 0.0, 0.5105], ["Ga", 0.1667, 0.3333, 0.5105], ["Ga", 0.3333, 0.6667, 0.5105], ["Ga", 0.3333, 0.1667, 0.5105], ["Ga", 0.5, 0.5, 0.5105], ["Ga", 0.6667, 0.8333, 0.5105], ["Ga", 0.5, 0.0, 0.5105], ["Ga", 0.6667, 0.3333, 0.5105], ["Ga", 0.8333, 0.6667, 0.5105], ["Ga", 0.8333, 0.1667, 0.5105], ["N", 0.1667, 0.6667, 0.4962], ["N", 0.3333, 1.0, 0.4962], ["N", 0.1667, 0.1667, 0.4962], ["N", 0.3333, 0.5, 0.4962], ["N", 0.5, 0.8333, 0.4962], ["N", 0.5, 0.3333, 0.4962], ["N", 0.6667, 0.6667, 0.4962], ["N", 0.8333, 1.0, 0.4962], ["N", 0.6667, 0.1667, 0.4962], ["N", 0.8333, 0.5, 0.4962], ["N", 0.0, 0.8333, 0.4962], ["N", 1.0, 0.3333, 0.4962], ["Ga", 0.1667, 0.6667, 0.4525], ["Ga", 0.3333, 1.0, 0.4525], ["Ga", 0.1667, 0.1667, 0.4525], ["Ga", 0.3333, 0.5, 0.4525], ["Ga", 0.5, 0.8333, 0.4525], ["Ga", 0.5, 0.3333, 0.4525], ["Ga", 0.6667, 0.6667, 0.4525], ["Ga", 0.8333, 1.0, 0.4525], ["Ga", 0.6667, 0.1667, 0.4525], ["Ga", 0.8333, 0.5, 0.4525], ["Ga", 0.0, 0.8333, 0.4525], ["Ga", 1.0, 0.3333, 0.4525], ["N", 0.0, 0.5, 0.4382], ["N", 0.1667, 0.8333, 0.4382], ["N", 0.0, 0.0, 0.4382], ["N", 0.1667, 0.3333, 0.4382], ["N", 0.3333, 0.6667, 0.4382], ["N", 0.3333, 0.1667, 0.4382], ["N", 0.5, 0.5, 0.4382], ["N", 0.6667, 0.8333, 0.4382], ["N", 0.5, 0.0, 0.4382], ["N", 0.6667, 0.3333, 0.4382], ["N", 0.8333, 0.6667, 0.4382], ["N", 0.8333, 0.1667, 0.4382], ["Ga", 0.0, 0.5, 0.3945], ["Ga", 0.1667, 0.8333, 0.3945], ["Ga", 0.0, 0.0, 0.3945], ["Ga", 0.1667, 0.3333, 0.3945], ["Ga", 0.3333, 0.6667, 0.3945], ["Ga", 0.3333, 0.1667, 0.3945], ["Ga", 0.5, 0.5, 0.3945], ["Ga", 0.6667, 0.8333, 0.3945], ["Ga", 0.5, 0.0, 0.3945], ["Ga", 0.6667, 0.3333, 0.3945], ["Ga", 0.8333, 0.6667, 0.3945], ["Ga", 0.8333, 0.1667, 0.3945], ["N", 0.1667, 0.6667, 0.3802], ["N", 0.3333, 1.0, 0.3802], ["N", 0.1667, 0.1667, 0.3802], ["N", 0.3333, 0.5, 0.3802], ["N", 0.5, 0.8333, 0.3802], ["N", 0.5, 0.3333, 0.3802], ["N", 0.6667, 0.6667, 0.3802], ["N", 0.8333, 1.0, 0.3802], ["N", 0.6667, 0.1667, 0.3802], ["N", 0.8333, 0.5, 0.3802], ["N", 0.0, 0.8333, 0.3802], ["N", 1.0, 0.3333, 0.3802], ["H", 0.3333, 1.0, 0.3574], ["H", 0.1667, 0.1667, 0.3574], ["H", 0.3333, 0.5, 0.3574], ["H", 0.5, 0.8333, 0.3574], ["H", 0.6667, 0.6667, 0.3574], ["H", 0.6667, 0.1667, 0.3574], ["H", 0.8333, 0.5, 0.3574], ["H", 0.0, 0.8333, 0.3574], ["H", 1.0, 0.3333, 0.3574], ["Ga", 0.9931, 0.4983, 0.0008], ["Ga", 0.1663, 0.8345, 0.9979], ["Ga", 0.9977, 0.0028, 0.9996], ["Ga", 0.1661, 0.3399, 0.9986], ["Ga", 0.3324, 0.67, 0.0016], ["Ga", 0.3261, 0.1658, 0.0036], ["Ga", 0.5, 0.5018, 0.0012], ["Ga", 0.6697, 0.8374, 0.0002], ["Ga", 0.4979, 0.0055, 0.001], ["Ga", 0.6619, 0.3326, 0.0008], ["Ga", 0.832, 0.6706, 0.9994], ["Ga", 0.8302, 0.1677, 0.998], ["N", 0.1616, 0.6669, 0.014], ["N", 0.3281, 0.9984, 0.0151], ["N", 0.1611, 0.171, 0.0147], ["N", 0.3335, 0.5037, 0.0145], ["N", 0.5011, 0.838, 0.0136], ["N", 0.4967, 0.3328, 0.0151], ["N", 0.6676, 0.6704, 0.0151], ["N", 0.8338, 0.0045, 0.0143], ["N", 0.6656, 0.1685, 0.0148], ["N", 0.8284, 0.5018, 0.0137], ["N", 0.0011, 0.8365, 0.0133], ["N", 0.9969, 0.3337, 0.0141], ["Ga", 0.1655, 0.667, 0.0578], ["Ga", 0.3322, 0.9988, 0.0583], ["Ga", 0.1649, 0.1674, 0.0581], ["Ga", 0.333, 0.4999, 0.058], ["Ga", 0.5008, 0.8342, 0.0578], ["Ga", 0.5002, 0.3336, 0.0584], ["Ga", 0.6674, 0.6675, 0.0581], ["Ga", 0.8338, 0.0012, 0.0576], ["Ga", 0.6672, 0.1669, 0.058], ["Ga", 0.8327, 0.5006, 0.0577], ["Ga", 0.0006, 0.834, 0.0572], ["Ga", 0.9995, 0.3327, 0.0575], ["N", 0.0, 0.5, 0.0723], ["N", 0.1667, 0.8333, 0.0723], ["N", 0.0, 0.0, 0.0723], ["N", 0.1667, 0.3333, 0.0723], ["N", 0.3333, 0.6667, 0.0723], ["N", 0.3333, 0.1667, 0.0723], ["N", 0.5, 0.5, 0.0723], ["N", 0.6667, 0.8333, 0.0723], ["N", 0.5, 0.0, 0.0723], ["N", 0.6667, 0.3333, 0.0723], ["N", 0.8333, 0.6667, 0.0723], ["N", 0.8333, 0.1667, 0.0723], ["Ga", 0.0, 0.5, 0.116], ["Ga", 0.1667, 0.8333, 0.116], ["Ga", 0.0, 0.0, 0.116], ["Ga", 0.1667, 0.3333, 0.116], ["Ga", 0.3333, 0.6667, 0.116], ["Ga", 0.3333, 0.1667, 0.116], ["Ga", 0.5, 0.5, 0.116], ["Ga", 0.6667, 0.8333, 0.116], ["Ga", 0.5, 0.0, 0.116], ["Ga", 0.6667, 0.3333, 0.116], ["Ga", 0.8333, 0.6667, 0.116], ["Ga", 0.8333, 0.1667, 0.116], ["N", 0.1667, 0.6667, 0.1303], ["N", 0.3333, 1.0, 0.1303], ["N", 0.1667, 0.1667, 0.1303], ["N", 0.3333, 0.5, 0.1303], ["N", 0.5, 0.8333, 0.1303], ["N", 0.5, 0.3333, 0.1303], ["N", 0.6667, 0.6667, 0.1303], ["N", 0.8333, 1.0, 0.1303], ["N", 0.6667, 0.1667, 0.1303], ["N", 0.8333, 0.5, 0.1303], ["N", 0.0, 0.8333, 0.1303], ["N", 1.0, 0.3333, 0.1303], ["Ga", 0.1667, 0.6667, 0.174], ["Ga", 0.3333, 1.0, 0.174], ["Ga", 0.1667, 0.1667, 0.174], ["Ga", 0.3333, 0.5, 0.174], ["Ga", 0.5, 0.8333, 0.174], ["Ga", 0.5, 0.3333, 0.174], ["Ga", 0.6667, 0.6667, 0.174], ["Ga", 0.8333, 1.0, 0.174], ["Ga", 0.6667, 0.1667, 0.174], ["Ga", 0.8333, 0.5, 0.174], ["Ga", 0.0, 0.8333, 0.174], ["Ga", 1.0, 0.3333, 0.174], ["N", 0.0, 0.5, 0.1883], ["N", 0.1667, 0.8333, 0.1883], ["N", 0.0, 0.0, 0.1883], ["N", 0.1667, 0.3333, 0.1883], ["N", 0.3333, 0.6667, 0.1883], ["N", 0.3333, 0.1667, 0.1883], ["N", 0.5, 0.5, 0.1883], ["N", 0.6667, 0.8333, 0.1883], ["N", 0.5, 0.0, 0.1883], ["N", 0.6667, 0.3333, 0.1883], ["N", 0.8333, 0.6667, 0.1883], ["N", 0.8333, 0.1667, 0.1883], ["Ga", 0.0, 0.5, 0.232], ["Ga", 0.1667, 0.8333, 0.232], ["Ga", 0.0, 0.0, 0.232], ["Ga", 0.1667, 0.3333, 0.232], ["Ga", 0.3333, 0.6667, 0.232], ["Ga", 0.3333, 0.1667, 0.232], ["Ga", 0.5, 0.5, 0.232], ["Ga", 0.6667, 0.8333, 0.232], ["Ga", 0.5, 0.0, 0.232], ["Ga", 0.6667, 0.3333, 0.232], ["Ga", 0.8333, 0.6667, 0.232], ["Ga", 0.8333, 0.1667, 0.232], ["N", 0.1667, 0.6667, 0.2462], ["N", 0.3333, 1.0, 0.2462], ["N", 0.1667, 0.1667, 0.2462], ["N", 0.3333, 0.5, 0.2462], ["N", 0.5, 0.8333, 0.2462], ["N", 0.5, 0.3333, 0.2462], ["N", 0.6667, 0.6667, 0.2462], ["N", 0.8333, 1.0, 0.2462], ["N", 0.6667, 0.1667, 0.2462], ["N", 0.8333, 0.5, 0.2462], ["N", 0.0, 0.8333, 0.2462], ["N", 1.0, 0.3333, 0.2462], ["H", 0.3333, 1.0, 0.269], ["H", 0.1667, 0.1667, 0.269], ["H", 0.3333, 0.5, 0.269], ["H", 0.5, 0.8333, 0.269], ["H", 0.6667, 0.6667, 0.269], ["H", 0.6667, 0.1667, 0.269], ["H", 0.8333, 0.5, 0.269], ["H", 0.0, 0.8333, 0.269], ["H", 1.0, 0.3333, 0.269], ["Zr", 0.4608, 0.1814, 0.9354], ["Zr", 0.8053, 0.3132, 0.9318], ["O", 0.8359, 0.6464, 0.6673], ["O", 0.3323, 0.1903, 0.6682], ["Zr", 0.5708, 0.1275, 0.8684], ["O", 0.9427, 0.6403, 0.8411], ["O", 0.9487, 0.8878, 0.8424], ["O", 0.1029, 0.2365, 0.7884], ["Zr", 0.1662, 0.1916, 0.9349], ["Zr", 0.4044, 0.2341, 0.8101], ["Zr", 0.6574, 0.6621, 0.935], ["O", 0.2331, 0.8288, 0.7902], ["Zr", 0.9649, 0.2135, 0.7549], ["Zr", 0.0925, 0.6223, 0.8735], ["Zr", 0.5539, 0.2201, 0.7485], ["N", 0.6751, 0.739, 0.7815], ["N", 0.7411, 0.3402, 0.7221], ["N", 0.3783, 0.6363, 0.8366], ["Zr", 0.8266, 0.9515, 0.6937], ["O", 0.7553, 0.2956, 0.8421], ["O", 0.2142, 0.7992, 0.8481], ["O", 0.7214, 0.5657, 0.9024], ["O", 0.3129, 0.6821, 0.9605], ["O", 0.4969, 0.5727, 0.9004], ["Zr", 0.9202, 0.4743, 0.7454], ["O", 0.9908, 0.1595, 0.9077], ["O", 0.7543, 0.1503, 0.8966], ["O", 0.5046, 0.9111, 0.8628], ["O", 0.1783, 0.8396, 0.6655], ["N", 0.8096, 0.1601, 0.9558], ["O", 0.9762, 0.4779, 0.9588], ["O", 0.5043, 0.0853, 0.7146], ["Zr", 0.2143, 0.4414, 0.8171], ["O", 0.2074, 0.5462, 0.7817], ["O", 0.1317, 0.0096, 0.9053], ["N", 0.8862, 0.325, 0.7787], ["O", 0.8247, 0.1264, 0.6673], ["N", 0.3535, 0.2705, 0.9077], ["N", 0.4512, 0.2305, 0.8549], ["Zr", 0.8342, 0.7467, 0.7573], ["O", 0.1711, 0.1899, 0.7271], ["Zr", 0.6287, 0.8927, 0.7565], ["Zr", 0.2773, 0.7252, 0.7581], ["Zr", 0.8173, 0.7145, 0.8682], ["N", 0.9531, 0.9053, 0.7243], ["N", 0.1237, 0.231, 0.8516], ["O", 0.0712, 0.4529, 0.8464], ["Zr", 0.5613, 0.6305, 0.8179], ["O", 0.558, 0.8595, 0.9166], ["O", 0.9887, 0.4256, 0.9027], ["O", 0.6781, 0.3235, 0.6653], ["Zr", 0.5383, 0.4101, 0.884], ["O", 0.4642, 0.8056, 0.7863], ["O", 0.8756, 0.5935, 0.7798], ["Zr", 0.3929, 0.8502, 0.8238], ["O", 0.522, 0.0134, 0.665], ["O", 0.6814, 0.7846, 0.7231], ["O", 0.3061, 0.1617, 0.9625], ["O", 0.9996, 0.7164, 0.8963], ["Zr", 0.9996, 0.0743, 0.8187], ["Zr", 0.1558, 0.5155, 0.9373], ["Zr", 0.7817, 0.47, 0.8182], ["Zr", 0.0111, 0.838, 0.9315], ["O", 0.1656, 0.8331, 0.9556], ["N", 0.1769, 0.3616, 0.956], ["O", 0.612, 0.0775, 0.767], ["O", 0.8508, 0.1172, 0.8377], ["O", 0.1845, 0.3503, 0.6689], ["N", 0.202, 0.8931, 0.7233], ["O", 0.0056, 0.3553, 0.7235], ["Zr", 0.7889, 0.009, 0.9261], ["O", 0.6132, 0.3184, 0.7916], ["O", 0.9766, 0.9472, 0.6667], ["O", 0.624, 0.2912, 0.9027], ["N", 0.6612, 0.5316, 0.8408], ["N", 0.3341, 0.6894, 0.6716], ["O", 0.511, 0.362, 0.7209], ["Zr", 0.3805, 0.8521, 0.93], ["O", 0.334, 0.5032, 0.7143], ["O", 0.1197, 0.6165, 0.7274], ["O", 0.4694, 0.016, 0.9603], ["O", 0.65, 0.3118, 0.9591], ["Zr", 0.0907, 0.8423, 0.819], ["N", 0.2635, 0.6717, 0.9013], ["Zr", 0.3548, 0.891, 0.6938], ["O", 0.8251, 0.045, 0.7829], ["Zr", 0.2335, 0.1332, 0.8699], ["O", 0.6559, 0.7579, 0.8548], ["O", 0.522, 0.507, 0.6718], ["O", 0.3575, 0.1461, 0.7669], ["Zr", 0.152, 0.4962, 0.6925], ["O", 0.008, 0.9019, 0.7822], ["Zr", 0.6905, 0.4724, 0.6945], ["Zr", 0.7359, 0.1617, 0.8038], ["O", 0.6595, 0.8217, 0.6671], ["O", 0.5214, 0.0662, 0.8224], ["Zr", 0.9615, 0.2579, 0.8705], ["O", 0.855, 0.6206, 0.7227], ["N", 0.4441, 0.8079, 0.7265], ["O", 0.4155, 0.0277, 0.904], ["O", 0.8419, 0.6914, 0.9579], ["Zr", 0.6909, 0.1708, 0.6912], ["Zr", 0.472, 0.7178, 0.8783], ["Zr", 0.1571, 0.0184, 0.7476], ["O", 0.0109, 0.494, 0.6662], ["Zr", 0.4897, 0.6804, 0.6966], ["O", 0.5309, 0.5163, 0.9614], ["Zr", 0.324, 0.3159, 0.698], ["Zr", 0.0134, 0.801, 0.694], ["N", 0.2078, 0.0584, 0.8243], ["O", 0.8264, 0.8392, 0.9082], ["O", 0.7832, 0.0686, 0.724], ["O", 0.3915, 0.4151, 0.8098], ["O", 0.6983, 0.8434, 0.9595], ["O", 0.0073, 0.0095, 0.9575]]}, "definitions": "The barrier for holes is the channel's valence edge less the insulator's, and that for electrons is the insulator's conduction edge less the channel's. By our own rule, the glass's valence edge passes over one filled level for every 20 anions, which in oxides usually puts it 0.2 to 0.7 eV under the highest, and with nitrogen can put it further. Its conduction edge passes over up to as many empty levels that are spread over fewer than ten atoms.", "run_times": ["r²SCAN and HSE06 on the channel's crystal (4 atoms): 11 s on 16 vCPUs (Intel Xeon).", "melt, quench and vibrations of the glass with PET-MAD, 6 runs (101 atoms): 2,112 to 2,162 s each on 4 vCPUs (AMD EPYC).", "r²SCAN relaxation of the glass in the DFT code, 6 runs (101 atoms): 88 to 740 s each on 16 vCPUs (AMD EPYC).", "levels of the glass in the DFT code, once with HSE06 and twice with dielectric-dependent PBE0, 6 runs (101 atoms): 194 to 850 s each on 16 vCPUs (AMD EPYC, Intel Xeon).", "melt and quench of the insulator on the channel with PET-MAD, 10 runs (283 atoms): 1,457 to 4,417 s each on 16 vCPUs (AMD EPYC).", "r²SCAN relaxation of the stack in the DFT code, 10 runs (373 atoms): 389 to 956 s each on 16 vCPUs (AMD EPYC, Intel Xeon)."]}